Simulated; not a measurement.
{"formula": "CsDyGeBr6", "space_group": "P312", "property": "effective masses", "method": {"name": "r²SCAN+rVV10 without spin–orbit coupling or phonons, as the bare bands' conductivity masses, averaged over each edge's carriers at 300 K", "program": "Our DFT code and BoltzTraP2 26.3.1"}, "notes": ["A carrier's mass is the harmonic mean over directions.", "The distance to the next band is the least at one k-point, among the states within 0.1 eV of the edge.", "A density-of-states mass gives the effective density of states at 300 K, and can lie under the conductivity mass where a band isn't parabolic.", "Real 4f levels, which are left out, can lie within the gap, and then take the place of a band edge.", "Coordinates of k are in the reciprocal axes of the conventional cell.", "The remaining notes are on the crystal's structure and ground state.", "Dy is calculated as trivalent, with its 4f electrons held in the core, so their moment and levels are left out. Its PAW file is pslibrary's, regenerated with an added f projector that was set by agreement with VASP.", "The gap in r²SCAN+rVV10 is usually too narrow, but the 4f levels that are left out, above all Pr's and Tb's, can really lie inside a wide gap, and make the real one narrower still."], "caution": "Some of these results are doubtful; see the notes after them.", "values": {"electron_mass_mₑ": 1.8, "electron_masses_by_direction_mₑ": {"in the ab plane": 1.7, "along c": 2.0}, "electron_density_of_states_mass_mₑ": 2.4, "effective_density_of_conduction_states_at_300_K_per_cm3": 9.5e+19, "conduction_bottom_at": "near k = (0.67, −0.33, 0.25)", "distance_to_the_next_conduction_band_eV": 0.24, "hole_mass_mₑ": 20, "hole_masses_by_direction_mₑ": {"in the ab plane": 16, "along c": 43}, "hole_density_of_states_mass_mₑ": 16, "effective_density_of_valence_states_at_300_K_per_cm3": 1.6e+21, "valence_top_at": "H", "distance_to_the_next_valence_band_eV": 0.92}, "structure": {"cell": {"a": 7.213, "c": 7.915}, "sites": [["Cs", "1a", 0, 0, 0], ["Dy", "1d", "1/3", "2/3", 0.5], ["Ge", "1f", "2/3", "1/3", 0.5], ["Br", "6l", 0.0008, 0.3716, 0.2962]], "relaxed_in": "r²SCAN+rVV10", "starting_structure": "a calculated one from the Alexandria database"}, "ground_state": {"method": "r²SCAN+rVV10", "program": "our DFT code", "energy_above_hull_meV_per_atom": 46, "magnetic_order_without_4f_moments": "none"}, "notes_on_the_results": {"on_the_method": {"known_error": "We have no test on bands as narrow as its holes', whose masses depend strongly on the functional, and whose real carriers often hop as small polarons."}}, "run_times": {"this_property": ["Our DFT code, r²SCAN+rVV10 single point with band energies, 2 runs (9 atoms, 48 k-points): 11 s (bands at 1 k-point) and 24 s (bands at 33 k-points) on 4 vCPUs (Intel Xeon).", "Our DFT code, r²SCAN+rVV10 single point with band energies, 4 runs (9 atoms, 48 k-points): from 8 s (bands at 42 k-points) to 44 s (bands at 320 k-points) on 16 vCPUs (Intel Xeon), summing to 95 s.", "BoltzTraP2, band interpolation and Boltzmann transport (9 atoms, 4 bands, 227 irreducible k-points): 2 s on 4 vCPUs (AMD EPYC).", "Together these used 28 vCPU-minutes."]}}